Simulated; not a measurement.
{"formula": "BaAu(HF2)F4", "space_group": "P-1", "property": "relaxed structure and formation energy", "method": {"name": "r²SCAN", "program": "our DFT code", "known_error": "On oxides and halides in our tests, it missed measured formation enthalpies by 0.07 eV per atom and volumes by 1% on average. Its competing phases and elements may have used any of our builds. Put on one zero, their energies agreed within 0.13 meV per atom in nine of ten, but about one magnetic run in fifty ended in another state."}, "notes": ["The values with spin–orbit coupling rest on a further run, with no atom moved. All the others leave it out. In our tests on six compounds, our DFT code and VASP differed by 0.01 eV per atom on average in the coupling's effect on the formation energy.", "The hull is built from a list of measured and predicted phases of these elements, in the same method. Most of those were relaxed by a learned potential and then loosely by DFT, which in a few left the potential's cell as it was.", "In our tests the cohesive energies of 22 transition metals missed by 0.4 eV per atom on average, and a compound carries its elements' errors in proportion.", "A label such as F1 counts that element's sites, in the structure's order.", "The formation energy is relative to bcc Ba, fcc Au, H₂ molecules and F₂ molecules.", "Our list of phases has no other structure of this formula, so none was compared.", "In our tests on compounds of Rh, Ir, Pd, Pt or Au with oxygen or a halogen, the gap in r²SCAN was typically 30 to 50% narrower than HSE06's, which may itself be too wide.", "With spin–orbit coupling a gap in r²SCAN is usually too narrow, so it needn't be nearer the real one than the gap without."], "structure": {"cell": {"a": 4.615, "b": 5.029, "c": 6.28, "alpha": 97.32, "beta": 110.77, "gamma": 90.72}, "sites": [["Ba", "1a", 0, 0, 0], ["Au", "1h", 0.5, 0.5, 0.5], ["H", "1e", 0.5, 0.5, 0], ["F", "2i", 0.144, 0.581, 0.2452], ["F", "2i", 0.2619, 0.1694, 0.469], ["F", "2i", 0.4835, 0.717, 0.9643]], "relaxed_in": "r²SCAN", "before_relaxation": {"source": "a calculated one from the Alexandria database", "space_group": "P-1", "cell": {"a": 4.64, "b": 5.242, "c": 6.228, "alpha": 94.47, "beta": 109.24, "gamma": 91.78}, "sites": [["Ba", "1a", 0, 0, 0], ["Au", "1h", 0.5, 0.5, 0.5], ["H", "1e", 0.5, 0.5, 0], ["F", "2i", 0.1345, 0.6007, 0.2617], ["F", "2i", 0.2717, 0.1678, 0.4582], ["F", "2i", 0.4867, 0.7141, 0.9675]]}}, "values": {"formation_energy_eV_per_atom": -2.365, "energy_above_hull_meV_per_atom": 11, "cohesive_energy_eV_per_atom": 3.82, "band_gap_eV": 3.03, "gap_is_direct": false, "least_direct_gap_eV": 3.1, "density_g_per_cm3": 5.53, "volume_Å3_per_atom": 14.99, "magnetic_order": "none", "formation_energy_with_spin_orbit_eV_per_atom": -2.377, "band_gap_with_spin_orbit_eV": 2.91, "least_direct_gap_with_spin_orbit_eV": 2.97, "dimensions_of_bonding": 3, "is_polar": false, "nearest_neighbours_Å": {"H–F": 1.14, "Au–F": 1.93, "Ba–F": 2.69}, "neighbours": {"Ba": "10 F at 2.69 to 3.07 Å", "Au": "4 F at 1.93 Å [AuF₄ square, angles 85 to 95°]", "H": "2 F at 1.14 Å (180° apart)", "F1": "1 Au at 1.93 Å and 2 Ba at 2.72 and 3.07 Å", "F2": "1 Au at 1.93 Å and 1 Ba at 2.77 Å", "F3": "1 H at 1.14 Å and 2 Ba at 2.69 and 2.72 Å (Ba–F–Ba 117°)"}, "shortest_distances_of_other_pairs_Å": {"Ba–Au": 3.77}, "lowest_mixture_of_other_formulas": [{"formula": "BaAu2F8", "space_group": "I-4", "share_of_atoms": 0.611, "formation_energy_eV_per_atom": -2.105, "structure_is_from": "the Materials Project"}, {"formula": "BaHF3", "space_group": "P2_1/m", "share_of_atoms": 0.222, "formation_energy_eV_per_atom": -3.236, "structure_is_by_analogy": true}, {"formula": "BaH6F8", "space_group": "P-62c", "share_of_atoms": 0.167, "formation_energy_eV_per_atom": -2.221, "structure_is_from": "the Materials Project"}], "energy_above_that_mixture_meV_per_atom": 11}, "notes_on_the_results": {"notes": ["DFT reaches this structure both by itself and after a learned potential has taken the relaxation's first steps. No distortion of lower symmetry was looked for, except any that an order of spins or orbitals brings, so the crystal may be unstable against one.", "Through its 10 F, Ba shares edges with 4 Ba and 2 Au, and corners with 2 Au. Through its 4 F, Au shares edges with 2 Ba, and corners with 2 Ba.", "No moments survive from a start with parallel spins.", "The band gap is indirect, from the zone-boundary point k = (0.5, 0.5, −0.5) to Γ. The least direct gap lies at the zone-boundary point k = (0.5, 0.5, −0.5). Here k is in the reciprocal axes of the conventional cell."]}, "run_times": {"relaxation_and_ground_state": ["The learned potential PET-MAD, first guess at the structure, which DFT may not use (9 atoms): 24 s on 4 vCPUs (AMD EPYC).", "Our DFT code, r²SCAN single point, 3 runs (9 atoms): from 4 s (48 k-points) to 10 s (75 k-points, spin-polarised) on 4 vCPUs (AMD EPYC), summing to 21 s.", "Our DFT code, r²SCAN single point (9 atoms, 320 k-points): 9 s on 16 vCPUs (Intel Xeon).", "Our DFT code, r²SCAN relaxation, 2 runs (9 atoms, 75 k-points): 7 s (2 steps) and 13 s (7 steps) on 16 vCPUs (Intel Xeon).", "Our DFT code, r²SCAN relaxation (9 atoms, 48 k-points, 5 steps): 14 s on 4 vCPUs (AMD EPYC).", "Our DFT code, r²SCAN single point with band energies (9 atoms, 75 k-points, bands at 196 k-points): 10 s on 16 vCPUs (AMD EPYC).", "Our DFT code, r²SCAN single point with band energies (9 atoms, 75 k-points, bands at 29 k-points): 9 s on 4 vCPUs (AMD EPYC).", "Our DFT code, r²SCAN+SOC single point with band energies, 2 runs (9 atoms, 48 k-points): 5 s (bands at 13 k-points) and 7 s (with a search for the band edges over many further k-points) on 16 vCPUs (AMD EPYC).", "Together these used 18 vCPU-minutes."]}}